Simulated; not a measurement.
{"formula": "Ca3LaZn8", "space_group": "P3m1", "property": "plasma frequency and Fermi velocity", "method": {"name": "r²SCAN", "program": "The DFT code and BoltzTraP2 26.3.1", "known_error": "In our tests on 28 metals, its plasma frequencies missed the measured ones by 13% in the median and were mostly too high, most of all in the magnets Fe and FeSn, at 1.7 and 2.6 times the measured."}, "notes": ["BoltzTraP2 interpolated the bands from 756 irreducible k-points. The sums over the Fermi surface are at 300 K, without spin–orbit coupling. The plasma frequency is Drude's, unscreened. All electrons are taken to have one mean free path λ, which isn't calculated. Correlations that make electrons heavier are left out."], "structure": {"cell": {"a": 5.604, "c": 8.773}, "sites": [["Ca", "1a", 0, 0, 0], ["Ca", "1a", 0, 0, 0.384], ["Ca", "1b", "1/3", "2/3", 0.4952], ["La", "1b", "1/3", "2/3", 0.8864], ["Zn", "1c", "2/3", "1/3", 0.4424], ["Zn", "1c", "2/3", "1/3", 0.9391], ["Zn", "3d", 0.505, 0.495, 0.1939], ["Zn", "3d", 0.8309, 0.1691, 0.6892]], "relaxed_in": "r²SCAN", "starting_structure": "a calculated one from the Alexandria database"}, "values": {"plasma_frequency_eV": 3.63, "rms_fermi_velocity_1e5_m_per_s": 4.91, "resistivity_times_mean_free_path_1e-16_ohm_m2": 19.5, "lowest_plasma_frequency_eV": 2.63, "highest_plasma_frequency_eV": 4.04, "resistivity_times_mean_free_path_along_best_axis_1e-16_ohm_m2": 16.3, "resistivity_times_mean_free_path_along_worst_axis_1e-16_ohm_m2": 32.7}, "ground_state": {"method": "r²SCAN", "program": "dft", "energy_above_hull_meV_per_atom": 37, "magnetic_order": "none"}, "notes_on_the_results": {"notes": ["The plasma frequency is 4.04 eV in the ab plane and 2.63 along c, with a root mean square of 3.63. On their own k-mesh, these sums have 0.42 states per eV and atom at the Fermi level.", "The resistivity times λ is 16.3 × 10⁻¹⁶ Ω m² in the ab plane and 32.7 along c, with a harmonic mean of 19.5."]}, "run_times": {"this_property": ["r²SCAN single point with band energies, 7 runs (12 atoms, 240 k-points): from 12 s (bands at 54 k-points) to 56 s (bands at 320 k-points) on 16 vCPUs (AMD EPYC), summing to 4.0 min.", "BoltzTraP2, band interpolation and Boltzmann transport, 4 runs (12 atoms, 7 bands): from 6 s (54 irreducible k-points) to 8 s (756 irreducible k-points) on 4 vCPUs (AMD EPYC), summing to 27 s.", "Together these used 66 vCPU-minutes."]}}